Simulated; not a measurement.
{"formula": "CoPt2Cu", "space_group": "Pmmm", "property": "magnetic ground state among collinear orders", "method": {"name": "r²SCAN", "program": "dft", "known_error": "On metals of V to Ni other than oxides and halides in our tests, it told rightly whether a magnet has a net moment or is an antiferromagnet in 82 of 96, made strong magnets' net moments 14% too large on average, and gave moments to 13 of 22 that have no magnetic order. Its competing phases and elements may have used any of our builds. Put on one zero, their energies agreed within 0.13 meV per atom in nine of ten, but about one magnetic run in fifty ended in another state."}, "notes": ["The moments are spins alone, and a site's is that within a sphere whose radius is about 0.4 of its atom's shortest bond.", "The values with spin–orbit coupling rest on a further run, with no atom moved and the spins started along c. All the others leave it out.", "Moments that are too large can reverse the polarisation's sign, as they do in iron.", "In our tests r²SCAN made most magnetic metals' net moments too large, a few by over half. A weak moment can be several times too large, and even a large one may not be real."], "caution": "Some of these results are doubtful; see the notes after them.", "structure": {"cell": {"a": 2.719, "b": 3.617, "c": 5.472}, "sites": [["Co", "1a", 0, 0, 0], ["Pt", "2t", 0.5, 0.5, 0.2492], ["Cu", "1c", 0, 0, 0.5]], "relaxed_in": "r²SCAN", "starting_structure": "a calculated one from the Alexandria database"}, "values": {"magnetic_order": "ferromagnetic", "kind_of_order_is_decided_in_this_method": true, "net_moment_μB_per_formula_unit": 2.71, "magnetisation_T": 0.59, "site_moments_μB": {"Co": 2.25, "Pt": 0.26, "Cu": 0.05}, "spin_polarisation_at_fermi_level_percent": -43, "with_spin_orbit": {"sizes_of_spin_moments_μB": {"Co": 2.23, "Pt": 0.25}, "net_spin_moment_μB_per_formula_unit": 2.66}, "without_it_on_the_same_k_points": {"sizes_of_spin_moments_μB": {"Co": 2.25, "Pt": 0.25}, "net_spin_moment_μB_per_formula_unit": 2.68}, "list_of_orders": [{"order": "parallel spins", "energy_meV_per_magnetic_atom": 0}, {"order": "spins opposed in none of the Co–Co pairs at 2.72 Å, none at 3.61 Å and half at 5.48 Å", "energy_meV_per_magnetic_atom": 16.2}, {"order": "spins opposed in none of the Co–Co pairs at 2.72 Å, none at 3.61 Å and all at 5.48 Å", "energy_meV_per_magnetic_atom": 45}, {"order": "spins opposed in half of the Co–Co pairs at 2.72 Å, none at 3.61 Å and none at 5.48 Å", "energy_meV_per_magnetic_atom": 73}, {"order": "spins opposed in all of the Co–Co pairs at 2.72 Å, none at 3.61 Å and none at 5.48 Å", "energy_meV_per_magnetic_atom": 75}]}, "ground_state": {"method": "r²SCAN", "program": "dft", "energy_above_hull_meV_per_atom": 0}, "notes_on_the_results": {"notes": ["By their coarse meshes of k-points, the list's energies can be several meV off.", "The polarisation is averaged over about 0.1 eV, and is negative since it favours the minority spin.", "This is the lowest state found from 11 collinear starts. The list's distances and energies, per Co, are from rougher runs with fewer k-points, on the structure relaxed from parallel spins. With the two compared states relaxed and with the full k-points, the best other state of short period (spins opposed in none of the pairs at 2.72 Å, none at 3.61 Å and all at 5.48 Å) lies 40 meV per Co higher. An order that turns over less often, as with two layers up and two down, or unevenly, as with one spin in four, lies closer to parallel spins, at +17.5 meV per Co with the full k-points, but isn't counted as the best other state. The list leaves out further states, from +98 up."]}}